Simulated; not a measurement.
{"formula": "Mo2(PO4)3", "space_group": "P-1", "property": "effective masses", "method": {"name": "r²SCAN+U without spin–orbit coupling or phonons, as the bare bands' conductivity masses, averaged over each edge's carriers at 300 K", "program": "The DFT code and BoltzTraP2 26.3.1"}, "notes": ["A carrier's mass is the harmonic mean over directions.", "The distance to the next band is the least at one k-point, among the states within 0.1 eV of the edge.", "The moments are held in their order, which a real crystal may have lost at 300 K. Another order, even of nearly the same energy, can halve or double a heavy mass.", "Values are capped at 50 mₑ. A heavier mass is only rough, and the interpolation's noise can make it far too light.", "These masses can depend strongly on the U, and with the same U two codes differed by a quarter in one of our tests. Real carriers in such a crystal may hop as small polarons, which are left out.", "Coordinates of k are in the reciprocal axes of the conventional cell.", "The remaining notes are on the crystal's structure and ground state.", "The gap in r²SCAN+U may be too narrow, but a U on Mo or W can also open a gap in a crystal that is really a metal.", "r²SCAN+U can choose the wrong magnetic order, or give one to a crystal that really has none."], "caution": "Some of these results are doubtful; see the notes after them.", "values": {"electron_mass_mₑ": 21, "electron_masses_by_direction_mₑ": {"at 18° from [1−10]": 13, "at 20° from c": 27, "at 14° from [11−1]": 35}, "electron_density_of_states_mass_mₑ": 15, "effective_density_of_conduction_states_at_300_K_per_cm3": 1.5e+21, "conduction_bottom_at": "near k = (0.43, 0.23, 0.08)", "distance_to_the_next_conduction_band_of_its_spin_eV": 0.01, "hole_mass_mₑ": 48, "hole_masses_by_direction_mₑ": {"at 7° from the normal to the ac plane": 28, "at 20° from c": "over 50", "at 11° from a": "over 50"}, "hole_density_of_states_mass_mₑ": 23, "effective_density_of_valence_states_at_300_K_per_cm3": 2.8e+21, "valence_top_at": "near k = (0, 0.33, 0.6)", "distance_to_the_next_valence_band_of_its_spin_eV": 0.0}, "structure": {"cell": {"a": 8.53, "b": 8.566, "c": 8.85, "alpha": 61.55, "beta": 61.86, "gamma": 60.67}, "sites": [["Mo", "2i", 0.1365, 0.1418, 0.0763], ["Mo", "2i", 0.361, 0.3588, 0.431], ["P", "2i", 0.0347, 0.7493, 0.2507], ["P", "2i", 0.2453, 0.539, 0.7455], ["P", "2i", 0.471, 0.0254, 0.2499], ["O", "2i", 0, 0.8094, 0.0685], ["O", "2i", 0.0812, 0.9071, 0.2379], ["O", "2i", 0.0971, 0.7311, 0.7657], ["O", "2i", 0.151, 0.2547, 0.5983], ["O", "2i", 0.1936, 0.5623, 0.2667], ["O", "2i", 0.1893, 0.3806, 0.9137], ["O", "2i", 0.248, 0.5297, 0.5759], ["O", "2i", 0.2848, 0.0965, 0.2054], ["O", "2i", 0.3669, 0.9913, 0.9249], ["O", "2i", 0.4368, 0.5284, 0.7296], ["O", "2i", 0.462, 0.1769, 0.3], ["O", "2i", 0.476, 0.84, 0.401]], "relaxed_in": "r²SCAN+U (U = 2.7 eV on Mo)", "starting_structure": "a calculated one from the Materials Project"}, "ground_state": {"method": "r²SCAN+U", "program": "dft", "energy_above_hull_meV_per_atom": 14, "magnetic_order": "antiferromagnetic"}, "notes_on_the_results": {"notes": ["Holes, whose edge lies at a point near k = (0, 0.33, 0.6): 28.1 mₑ at 7° from the normal to the ac plane, 59 at 20° from c and 100 at 11° from a, with a harmonic mean of 48.0. Their density-of-states mass, with all bands and valleys, is 23.4 mₑ. At the edge's own wavevector, the next band of its spin lies 0.03 eV lower. Among the states within 0.1 eV of the edge, that vertical distance falls to zero.", "HSE06 puts the conduction bottom near k = (0.25, 0.66, 0.45), so the electrons' masses may differ from these.", "HSE06 puts the valence top near k = (0.25, 0.66, 0.45), so the holes' masses may differ from these.", "The remaining notes are on the crystal's structure and ground state.", "Another structure of this formula, one from the Materials Project in space group P2_1/c, lies 14 meV per atom below the crystal."], "on_the_method": {"known_error": "We have no test on magnets or on bands as narrow as its electrons' and holes', whose masses depend strongly on the functional and the U, and whose real carriers often hop as small polarons."}}, "run_times": {"this_property": ["r²SCAN+U single point with band energies, 5 runs (34 atoms, 120 k-points, spin-polarised): from 2.1 min (bands at 2 k-points) to 6.4 min (bands at 320 k-points) on 16 vCPUs, summing to 21 min.", "BoltzTraP2, band interpolation and Boltzmann transport (34 atoms, 12 bands, 308 irreducible k-points): 4 s on 4 vCPUs (AMD EPYC).", "Together these used 5.7 vCPU-hours."]}}